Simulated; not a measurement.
{"formula": "Pr5GeSi2", "space_group": "I4/mcm", "property": "orbital make-up of the electronic states", "method": {"name": "r²SCAN, with Löwdin's projections of the states", "program": "our DFT code", "known_error": "In our tests on 61 crystals, our DFT code and VASP agreed within 0.05 eV on a centre and 1 point on a share nine times in ten, but another choice of orbitals often changes a share by 10 to 60% of itself, and typically moves a centre by 0.1 eV, or by 0.3 for an early metal's d and 0.7 for a metal's p."}, "notes": ["Our DFT code projects the states on free atoms' orbitals, made orthogonal by Löwdin's method, and our own script averages over energy, so counts and shares are approximate.", "A shell's centre is the mean energy of the middle 80% of its filled states, over all its element's atoms, and its marks are the means around their 10% and 90% points. Its count includes its share of the bonds, so a formally empty shell has one too.", "Energies are from the Fermi level, and states are counted down to −17 eV. A shell may have gaps between its marks, so its centre is a mean and needn't be a level. Weight in a distant band can pull a mark far out, and the centre too.", "Densities of states are of both spins, and are converged to about 5%, except beside narrow peaks and in dips. Those at the Fermi level are averaged over about 0.1 eV, so beside a steep edge they take in its tail.", "The rest of the states lies in shells that aren't named, such as most elements' outer s, or in no orbital, as between the atoms. Most metals' empty p shells aren't projected on, so their neighbours' counts and shares take in part of that weight.", "The d shell of Pr is wide enough to take in part of the neighbours' states, so its weight in the filled states and at the Fermi level can be too high.", "The remaining notes are on the crystal's structure and ground state.", "Pr is calculated as trivalent, with its 4f electrons held in the core, so their moment and levels are left out. Its PAW file is pslibrary's, regenerated with an added f projector that was set by agreement with VASP.", "r²SCAN can give a metal moments that are too large, or that the real one lacks, and can choose the wrong order."], "structure": {"cell": {"a": 7.911, "c": 14.094}, "sites": [["Pr", "4c", 0, 0, 0], ["Pr", "16l", 0.1772, 0.6772, 0.1453], ["Ge", "4a", 0, 0, 0.25], ["Si", "8h", 0.3867, 0.8867, 0]], "relaxed_in": "r²SCAN", "starting_structure": "a calculated one from the Materials Project"}, "values": {"filled_shells": {"Pr 5d": {"electrons_per_atom": 2.2, "centre_eV": -1.55, "lower_mark_eV": -5.1, "upper_mark_eV": -0.2}, "Ge 4s": {"electrons_per_atom": 1.4, "centre_eV": -8.05, "lower_mark_eV": -8.2, "upper_mark_eV": -7.6}, "Ge 4p": {"electrons_per_atom": 3.1, "centre_eV": -1.87, "lower_mark_eV": -2.9, "upper_mark_eV": -1.1}, "Si 3p": {"electrons_per_atom": 2.9, "centre_eV": -2.22, "lower_mark_eV": -4.0, "upper_mark_eV": -1.0}}, "states_at_the_fermi_level_per_eV_per_atom": 0.62, "mean_states_per_eV_per_atom_in_ranges_from_the_fermi_level": {"−1.5 to 0 eV": 0.74, "−0.3 to 0 eV": 0.67, "0 to 0.3 eV": 0.87, "0 to 1.5 eV": 0.79}, "shares_at_the_fermi_level_percent": {"Pr 5d": 83, "Si 3p": 6, "Ge 4p": 3, "the rest": 7}, "states_at_the_fermi_level_per_eV_per_atom_of_its_element": {"Pr 5d": 0.83, "Ge 4s": 0.02, "Ge 4p": 0.17, "Si 3p": 0.14}}, "ground_state": {"method": "r²SCAN", "program": "our DFT code", "energy_above_hull_meV_per_atom": 1, "magnetic_order_without_4f_moments": "ferromagnetic"}, "notes_on_the_results": {"notes": ["Within 1.5 eV of the Fermi level the density of states, per eV and atom and averaged over about 0.1 eV, is highest (1.35) at −1.40 eV. It stays above half of that from −2.48 to −1.18 eV, which reaches beyond those 1.5 eV. Within 1.5 eV of the Fermi level it is lowest (0.29) at −1.00 eV."]}, "run_times": {"this_property": ["Our DFT code, r²SCAN single point with density of states (16 atoms, 5×5×5 k-mesh, 10×10×10 k-mesh for the density of states, spin-polarised): 1.7 min on 16 vCPUs (AMD EPYC)."]}}